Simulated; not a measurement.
{"material": "amorphous Hf₀.₆Sc₀.₄O₁.₈ on Ge", "family": "amorphous insulators on silicon, germanium and other cubic channels", "design": {"channel": "Ge", "host": "Hf", "guest": "Sc", "share": 0.4, "nitrogen": 0}, "what": "one periodic stack of amorphous Hf₀.₆Sc₀.₄O₁.₈ and Ge(001), with two interfaces", "formula": "Hf27Sc18Ge88O97", "method": "A stack is periodic, with two abrupt interfaces on Ge(001), and has no native oxide, interlayer, hydrogen or fixed charge. The insulator has just enough extra anions to take the electrons of the faces' cut bonds. The insulator was melted and quenched between the faces by the learned potential PET-MAD, with every mass set to 25 u, under restraints that keep the channel whole, its back bonds free of anions, the anions apart and the film unpolarised. Then r²SCAN relaxed it for up to about eight steps at one k-point, with the channel's inner planes held, and lined up the two sides by the potentials at their atoms. The insulator's edges are medians over 6 cells of the glass alone, which PET-MAD quenched and r²SCAN relaxed. They are from PBE0 with 1/ε∞ of exact exchange, in one snapshot of PET-MAD's zero-point and 300 K vibrations. The channel's edges are HSE06's at r²SCAN's lattice, with the valence edge raised as spin–orbit coupling raises r²SCAN's. The code is our DFT code, but for the channel's lattice and spin–orbit shift and the glass's ε∞, which are VASP's.", "check_against_measurements": {"summary": "This method failed its check, against internal photoemission from one group on 12 channels and photoemission from seven groups on silicon. Between channels, a change in the insulator's conduction edge over the channel's valence edge was 0.68 eV off (root mean square), where 0.5 was allowed and predicting no change gives 0.70. A change of insulator was 0.69 eV off for electrons, against 0.64, and 0.87 for holes, against 0.92. Without silica, both were about twice as far off as predicting no change. Against internal photoemission, the conduction edges of insulators other than silica lay 0.5 eV too low on silicon, on average, and 0.5 eV too high on germanium. Barriers for holes were 0.7 eV too high on average, and Al₂O₃'s and HfO₂'s on silicon 0.9 to 2.3 eV too high. Nine of the alloy channels weren't compared, SiGe among them. The channel's gap, which the barrier for electrons subtracts, is unchecked, as are the density, the permittivity and the bonds.", "properties": {}}, "caveats": ["The potential feels no long-range field, and it sets where the ions near the interface end up, and so the interface's dipole. Melting eight pairs again in r²SCAN moved their mean barriers by up to 0.7 eV, and the standard errors leave that out.", "A stack has a gap if r²SCAN gives it over 0.3 eV at its one k-point. The others are averaged in, and the mean is unsound if they are the majority.", "By our own rule, a cell is partly crystallised if its cations' strongest Bragg peak is over half a perfect crystal's. Glassy ones have 0.15 to 0.4 of it, and some lie between.", "The hybrid's gaps of these glasses can miss those of real films by about 2 eV either way. Silica's is 9.9 eV against a measured 8.9 (Afanas'ev and Stesmans, 2000)."], "against_photoemission": "This very pair wasn't compared. In the check's HfO₂ on Ge, the insulator's conduction edge over the channel's valence edge is 0.52 eV above one group's measured value, and the barrier for holes is within 0.1 eV of what follows from that group's gap of the insulator. This design may miss by another amount.", "this_stack": {"electron_barrier_ev": 2.772, "hole_barrier_ev": 2.684, "r2scan_gap_at_one_k_point_ev": 0.48}, "mean_of_all_stacks": {"electron_barrier_ev": 2.733, "hole_barrier_ev": 2.723, "percent_with_a_gap": 90.0}, "partly_crystallised": false, "strongest_bragg_peak_of_the_cations": 0.306, "mean_atom_of_the_channel_faces": {"bonds_to_insulator_anions": 2.0, "bonds_to_insulator_cations": 0.0, "bonds_along_the_face": 0.125, "share_with_under_four_bonds": 0.062}, "largest_force_left_ev_angstrom": 0.201, "quench_ps": 13.8, "structure_from_learned_potential": {"lattice_angstrom": [[11.361, 0.0, 0.0], [0.0, 11.361, 0.0], [0.0, 0.0, 30.705]], "sites_fractional": [["Ge", 0.9352, 0.9437, 0.4687], ["Ge", 0.2306, 0.2596, 0.4643], ["Ge", 0.9809, 0.4879, 0.4576], ["Ge", 0.2822, 0.7663, 0.4638], ["Ge", 0.4772, 0.9942, 0.4676], ["Ge", 0.7834, 0.2679, 0.4626], ["Ge", 0.537, 0.5329, 0.4531], ["Ge", 0.7644, 0.7662, 0.469], ["Ge", 0.1231, 0.3809, 0.4129], ["Ge", 0.3612, 0.1262, 0.4198], ["Ge", 0.1197, 0.8777, 0.4245], ["Ge", 0.3825, 0.634, 0.4123], ["Ge", 0.6352, 0.3698, 0.4157], ["Ge", 0.8866, 0.1171, 0.4183], ["Ge", 0.6283, 0.888, 0.4212], ["Ge", 0.8724, 0.6344, 0.416], ["Ge", 0.0012, 0.2481, 0.37], ["Ge", 0.244, 0.9975, 0.3728], ["Ge", 0.0058, 0.7537, 0.3721], ["Ge", 0.2533, 0.5043, 0.3699], ["Ge", 0.4962, 0.2477, 0.373], ["Ge", 0.7515, 0.0056, 0.3715], ["Ge", 0.5097, 0.7608, 0.3702], ["Ge", 0.7515, 0.5029, 0.3698], ["Ge", 0.125, 0.125, 0.3237], ["Ge", 0.375, 0.375, 0.3237], ["Ge", 0.125, 0.625, 0.3237], ["Ge", 0.375, 0.875, 0.3237], ["Ge", 0.625, 0.125, 0.3237], ["Ge", 0.875, 0.375, 0.3237], ["Ge", 0.625, 0.625, 0.3237], ["Ge", 0.875, 0.875, 0.3237], ["Ge", 0.0, 0.0, 0.2775], ["Ge", 0.25, 0.25, 0.2775], ["Ge", 0.0, 0.5, 0.2775], ["Ge", 0.25, 0.75, 0.2775], ["Ge", 0.5, 0.0, 0.2775], ["Ge", 0.75, 0.25, 0.2775], ["Ge", 0.5, 0.5, 0.2775], ["Ge", 0.75, 0.75, 0.2775], ["Ge", 0.125, 0.375, 0.2312], ["Ge", 0.375, 0.125, 0.2312], ["Ge", 0.125, 0.875, 0.2312], ["Ge", 0.375, 0.625, 0.2312], ["Ge", 0.625, 0.375, 0.2312], ["Ge", 0.875, 0.125, 0.2312], ["Ge", 0.625, 0.875, 0.2312], ["Ge", 0.875, 0.625, 0.2312], ["Ge", 0.0, 0.25, 0.185], ["Ge", 0.25, 0.0, 0.185], ["Ge", 0.0, 0.75, 0.185], ["Ge", 0.25, 0.5, 0.185], ["Ge", 0.5, 0.25, 0.185], ["Ge", 0.75, 0.0, 0.185], ["Ge", 0.5, 0.75, 0.185], ["Ge", 0.75, 0.5, 0.185], ["Ge", 0.125, 0.125, 0.1387], ["Ge", 0.375, 0.375, 0.1387], ["Ge", 0.125, 0.625, 0.1387], ["Ge", 0.375, 0.875, 0.1387], ["Ge", 0.625, 0.125, 0.1387], ["Ge", 0.875, 0.375, 0.1387], ["Ge", 0.625, 0.625, 0.1387], ["Ge", 0.875, 0.875, 0.1387], ["Ge", 0.0096, 0.9966, 0.0894], ["Ge", 0.2571, 0.245, 0.0908], ["Ge", 0.0068, 0.4961, 0.0909], ["Ge", 0.2534, 0.7482, 0.0864], ["Ge", 0.505, 0.9958, 0.0903], ["Ge", 0.7555, 0.2458, 0.0901], ["Ge", 0.494, 0.5052, 0.0918], ["Ge", 0.7528, 0.7466, 0.0957], ["Ge", 0.1336, 0.3696, 0.0436], ["Ge", 0.3878, 0.1233, 0.0427], ["Ge", 0.138, 0.8796, 0.037], ["Ge", 0.3792, 0.6218, 0.0363], ["Ge", 0.6242, 0.3798, 0.0505], ["Ge", 0.891, 0.1244, 0.0419], ["Ge", 0.6356, 0.8642, 0.0472], ["Ge", 0.8842, 0.6348, 0.0507], ["Ge", 0.0438, 0.2239, 0.9935], ["Ge", 0.2663, 0.0179, 0.9884], ["Ge", 0.9798, 0.768, 0.9977], ["Ge", 0.2674, 0.4694, 0.9909], ["Ge", 0.4965, 0.2743, 0.9999], ["Ge", 0.7774, 0.9729, 0.0034], ["Ge", 0.5453, 0.7232, 0.9939], ["Ge", 0.7502, 0.5122, 0.0105], ["O", 0.4981, 0.5347, 0.9145], ["Hf", 0.6142, 0.6376, 0.5441], ["O", 0.4579, 0.8223, 0.8283], ["O", 0.1323, 0.6781, 0.7066], ["Sc", 0.3425, 0.5673, 0.8913], ["O", 0.2385, 0.5371, 0.7647], ["Sc", 0.8545, 0.3637, 0.9177], ["Hf", 0.9899, 0.9613, 0.7695], ["Hf", 0.4057, 0.3962, 0.5474], ["O", 0.3334, 0.3892, 0.875], ["O", 0.65, 0.551, 0.7654], ["O", 0.0976, 0.639, 0.8436], ["O", 0.2064, 0.7759, 0.5885], ["O", 0.5532, 0.1004, 0.6156], ["Hf", 0.869, 0.8864, 0.8791], ["O", 0.5777, 0.3137, 0.6687], ["Hf", 0.0989, 0.6554, 0.7734], ["O", 0.2112, 0.4874, 0.9365], ["O", 0.5705, 0.2546, 0.9499], ["Hf", 0.5156, 0.1502, 0.6767], ["O", 0.1654, 0.0399, 0.7763], ["O", 0.3511, 0.7058, 0.6617], ["O", 0.8143, 0.965, 0.7501], ["O", 0.9422, 0.0138, 0.5203], ["Sc", 0.6277, 0.145, 0.5542], ["O", 0.6058, 0.1721, 0.737], ["Sc", 0.3422, 0.1181, 0.8685], ["Sc", 0.1781, 0.8071, 0.859], ["Hf", 0.7867, 0.1429, 0.7389], ["O", 0.0283, 0.8185, 0.8921], ["O", 0.7812, 0.0655, 0.6782], ["Sc", 0.7782, 0.6355, 0.6541], ["Hf", 0.039, 0.1374, 0.5496], ["O", 0.4498, 0.3475, 0.7596], ["Sc", 0.1304, 0.2006, 0.8086], ["Hf", 0.0466, 0.6157, 0.6511], ["O", 0.332, 0.2208, 0.8117], ["O", 0.5789, 0.9598, 0.8838], ["O", 0.7731, 0.84, 0.829], ["O", 0.3971, 0.8971, 0.6165], ["O", 0.7149, 0.4726, 0.8928], ["O", 0.5342, 0.7722, 0.5714], ["O", 0.5185, 0.0596, 0.5161], ["Hf", 0.3326, 0.929, 0.7867], ["O", 0.7341, 0.2122, 0.5111], ["O", 0.9601, 0.9906, 0.8355], ["Sc", 0.9629, 0.4305, 0.8181], ["O", 0.9836, 0.4651, 0.8878], ["O", 0.0447, 0.5573, 0.5013], ["O", 0.3926, 0.4487, 0.6733], ["Sc", 0.2205, 0.9408, 0.6076], ["O", 0.7523, 0.7564, 0.5277], ["Hf", 0.1044, 0.671, 0.5458], ["Hf", 0.7855, 0.711, 0.7793], ["O", 0.8551, 0.5796, 0.818], ["O", 0.1539, 0.1223, 0.9752], ["Sc", 0.7019, 0.4713, 0.8218], ["O", 0.1809, 0.0731, 0.5717], ["O", 0.5, 0.5202, 0.5087], ["Hf", 0.9818, 0.641, 0.8973], ["O", 0.4479, 0.5863, 0.7355], ["O", 0.5467, 0.3169, 0.5697], ["O", 0.8787, 0.3843, 0.479], ["Hf", 0.3263, 0.4148, 0.8053], ["O", 0.1585, 0.4631, 0.6766], ["O", 0.7027, 0.5563, 0.5896], ["O", 0.967, 0.977, 0.6138], ["O", 0.0248, 0.0336, 0.7084], ["O", 0.3936, 0.5716, 0.8268], ["O", 0.2877, 0.9531, 0.8548], ["Sc", 0.6129, 0.9326, 0.8189], ["O", 0.1388, 0.2663, 0.747], ["O", 0.8067, 0.0408, 0.8942], ["O", 0.7495, 0.2434, 0.8906], ["O", 0.025, 0.6624, 0.9592], ["O", 0.0175, 0.2906, 0.9424], ["O", 0.5543, 0.9467, 0.6794], ["Hf", 0.8652, 0.8627, 0.583], ["O", 0.2994, 0.7375, 0.8979], ["O", 0.9844, 0.7937, 0.5421], ["O", 0.6444, 0.6402, 0.4727], ["O", 0.3445, 0.1906, 0.6744], ["Hf", 0.6424, 0.1089, 0.9123], ["O", 0.3483, 0.9909, 0.9402], ["O", 0.1112, 0.5631, 0.5957], ["Sc", 0.4245, 0.8665, 0.8971], ["O", 0.6372, 0.5394, 0.671], ["O", 0.8873, 0.2581, 0.7018], ["O", 0.4581, 0.5473, 0.5856], ["Hf", 0.6497, 0.6331, 0.9041], ["O", 0.7898, 0.7231, 0.7122], ["Hf", 0.8525, 0.1586, 0.8412], ["Hf", 0.5824, 0.9193, 0.6102], ["Hf", 0.5223, 0.2085, 0.7982], ["Hf", 0.5012, 0.6834, 0.7878], ["O", 0.9224, 0.5108, 0.671], ["Hf", 0.5462, 0.451, 0.7165], ["Sc", 0.5277, 0.3628, 0.895], ["O", 0.8282, 0.4237, 0.9752], ["O", 0.3878, 0.7971, 0.7477], ["Sc", 0.2605, 0.3312, 0.6474], ["O", 0.009, 0.4891, 0.7582], ["O", 0.5376, 0.7654, 0.9378], ["O", 0.1899, 0.1863, 0.8794], ["O", 0.3418, 0.3383, 0.4908], ["O", 0.359, 0.0242, 0.7303], ["O", 0.9923, 0.2621, 0.8543], ["O", 0.3787, 0.3619, 0.9775], ["Hf", 0.026, 0.37, 0.7091], ["O", 0.6292, 0.806, 0.766], ["O", 0.2824, 0.3483, 0.5866], ["Sc", 0.3722, 0.7177, 0.5978], ["O", 0.3844, 0.874, 0.4829], ["O", 0.6955, 0.1143, 0.81], ["O", 0.2582, 0.6861, 0.5114], ["O", 0.8137, 0.3369, 0.8079], ["O", 0.9342, 0.1438, 0.7798], ["O", 0.9475, 0.2093, 0.597], ["O", 0.7172, 0.98, 0.5725], ["O", 0.1852, 0.8089, 0.793], ["Sc", 0.3784, 0.8792, 0.6874], ["Hf", 0.1989, 0.1042, 0.7105], ["O", 0.6731, 0.0417, 0.9706], ["O", 0.9582, 0.7766, 0.7723], ["Sc", 0.5813, 0.4457, 0.6191], ["O", 0.56, 0.3647, 0.831], ["O", 0.1516, 0.3853, 0.8262], ["O", 0.8759, 0.8743, 0.9724], ["O", 0.2196, 0.9589, 0.6709], ["O", 0.6245, 0.6499, 0.8407], ["O", 0.1069, 0.2238, 0.6658], ["Hf", 0.2955, 0.5786, 0.7021], ["Sc", 0.7184, 0.8852, 0.7008], ["O", 0.9235, 0.7206, 0.6242], ["Hf", 0.1427, 0.3477, 0.893], ["O", 0.4703, 0.0391, 0.8056], ["O", 0.7199, 0.8194, 0.6351], ["O", 0.1142, 0.2162, 0.4981], ["Hf", 0.9457, 0.1213, 0.6534], ["O", 0.6633, 0.6174, 0.9783], ["O", 0.8198, 0.7105, 0.902], ["O", 0.5049, 0.1856, 0.8749]]}, "structure_after_r2scan": {"lattice_angstrom": [[11.361, 0.0, 0.0], [0.0, 11.361, 0.0], [0.0, 0.0, 30.705]], "sites_fractional": [["Ge", 0.9348, 0.8993, 0.488], ["Ge", 0.2309, 0.2621, 0.4636], ["Ge", 0.9731, 0.4857, 0.4615], ["Ge", 0.2723, 0.7681, 0.4614], ["Ge", 0.4696, 0.9906, 0.4694], ["Ge", 0.7779, 0.2613, 0.4642], ["Ge", 0.528, 0.5287, 0.4557], ["Ge", 0.7488, 0.7566, 0.4702], ["Ge", 0.1208, 0.3865, 0.4148], ["Ge", 0.3579, 0.1243, 0.4206], ["Ge", 0.1092, 0.8855, 0.4233], ["Ge", 0.3794, 0.6332, 0.4121], ["Ge", 0.6299, 0.3681, 0.4162], ["Ge", 0.8911, 0.119, 0.4179], ["Ge", 0.6257, 0.8887, 0.4233], ["Ge", 0.8674, 0.6316, 0.4183], ["Ge", 0.0016, 0.2514, 0.3705], ["Ge", 0.2435, 0.9965, 0.3724], ["Ge", 0.0009, 0.7511, 0.3724], ["Ge", 0.2514, 0.5038, 0.3694], ["Ge", 0.494, 0.2446, 0.3729], ["Ge", 0.7531, 0.0042, 0.3723], ["Ge", 0.5098, 0.7607, 0.3711], ["Ge", 0.7497, 0.5009, 0.3708], ["Ge", 0.125, 0.125, 0.3237], ["Ge", 0.375, 0.375, 0.3237], ["Ge", 0.125, 0.625, 0.3237], ["Ge", 0.375, 0.875, 0.3237], ["Ge", 0.625, 0.125, 0.3237], ["Ge", 0.875, 0.375, 0.3237], ["Ge", 0.625, 0.625, 0.3237], ["Ge", 0.875, 0.875, 0.3237], ["Ge", 0.0, 0.0, 0.2775], ["Ge", 0.25, 0.25, 0.2775], ["Ge", 0.0, 0.5, 0.2775], ["Ge", 0.25, 0.75, 0.2775], ["Ge", 0.5, 0.0, 0.2775], ["Ge", 0.75, 0.25, 0.2775], ["Ge", 0.5, 0.5, 0.2775], ["Ge", 0.75, 0.75, 0.2775], ["Ge", 0.125, 0.375, 0.2312], ["Ge", 0.375, 0.125, 0.2312], ["Ge", 0.125, 0.875, 0.2312], ["Ge", 0.375, 0.625, 0.2312], ["Ge", 0.625, 0.375, 0.2312], ["Ge", 0.875, 0.125, 0.2312], ["Ge", 0.625, 0.875, 0.2312], ["Ge", 0.875, 0.625, 0.2312], ["Ge", 0.0, 0.25, 0.185], ["Ge", 0.25, 0.0, 0.185], ["Ge", 0.0, 0.75, 0.185], ["Ge", 0.25, 0.5, 0.185], ["Ge", 0.5, 0.25, 0.185], ["Ge", 0.75, 0.0, 0.185], ["Ge", 0.5, 0.75, 0.185], ["Ge", 0.75, 0.5, 0.185], ["Ge", 0.125, 0.125, 0.1387], ["Ge", 0.375, 0.375, 0.1387], ["Ge", 0.125, 0.625, 0.1387], ["Ge", 0.375, 0.875, 0.1387], ["Ge", 0.625, 0.125, 0.1387], ["Ge", 0.875, 0.375, 0.1387], ["Ge", 0.625, 0.625, 0.1387], ["Ge", 0.875, 0.875, 0.1387], ["Ge", 0.0079, 0.9956, 0.0885], ["Ge", 0.2553, 0.2449, 0.0918], ["Ge", 0.004, 0.4986, 0.0918], ["Ge", 0.2493, 0.7492, 0.0868], ["Ge", 0.5042, 0.9949, 0.0915], ["Ge", 0.7545, 0.2456, 0.0914], ["Ge", 0.4923, 0.5044, 0.0935], ["Ge", 0.7519, 0.7468, 0.0959], ["Ge", 0.1275, 0.3684, 0.0458], ["Ge", 0.3824, 0.1186, 0.0442], ["Ge", 0.1281, 0.8707, 0.0341], ["Ge", 0.3738, 0.6182, 0.0388], ["Ge", 0.6183, 0.3757, 0.0527], ["Ge", 0.8829, 0.1227, 0.0422], ["Ge", 0.6313, 0.8633, 0.0478], ["Ge", 0.8789, 0.6326, 0.0497], ["Ge", 0.0353, 0.2251, 0.9967], ["Ge", 0.2564, 0.0181, 0.99], ["Ge", 0.9636, 0.7606, 0.9926], ["Ge", 0.2639, 0.4638, 0.995], ["Ge", 0.4894, 0.2699, 0.0033], ["Ge", 0.7681, 0.9737, 0.0035], ["Ge", 0.5357, 0.7201, 0.9978], ["Ge", 0.7404, 0.5085, 0.0131], ["O", 0.4925, 0.5245, 0.9152], ["Hf", 0.6001, 0.6352, 0.5475], ["O", 0.4434, 0.8194, 0.8313], ["O", 0.1189, 0.6749, 0.7067], ["Sc", 0.3333, 0.5672, 0.8957], ["O", 0.2241, 0.5326, 0.7653], ["Sc", 0.8454, 0.3654, 0.9214], ["Hf", 0.9661, 0.9665, 0.7714], ["Hf", 0.3923, 0.3961, 0.5494], ["O", 0.3153, 0.3889, 0.8786], ["O", 0.638, 0.5418, 0.7699], ["O", 0.0745, 0.6307, 0.8418], ["O", 0.1993, 0.7877, 0.5834], ["O", 0.5372, 0.0996, 0.618], ["Hf", 0.8511, 0.8958, 0.8808], ["O", 0.5646, 0.3108, 0.6733], ["Hf", 0.0848, 0.6534, 0.7738], ["O", 0.2062, 0.4859, 0.9416], ["O", 0.5562, 0.2473, 0.9523], ["Hf", 0.5001, 0.1486, 0.6796], ["O", 0.1448, 0.035, 0.7784], ["O", 0.3355, 0.705, 0.6636], ["O", 0.7904, 0.9653, 0.7508], ["O", 0.9332, 0.0322, 0.5175], ["Sc", 0.6118, 0.1461, 0.5564], ["O", 0.5881, 0.1684, 0.741], ["Sc", 0.3179, 0.1072, 0.8756], ["Sc", 0.1596, 0.7935, 0.8604], ["Hf", 0.7673, 0.1433, 0.7371], ["O", 0.0017, 0.8084, 0.8874], ["O", 0.7618, 0.0666, 0.6778], ["Sc", 0.7657, 0.6263, 0.6557], ["Hf", 0.0264, 0.1535, 0.5481], ["O", 0.436, 0.3459, 0.7642], ["Sc", 0.1213, 0.1983, 0.812], ["Hf", 0.0361, 0.6124, 0.6519], ["O", 0.3136, 0.2173, 0.8159], ["O", 0.5711, 0.9536, 0.886], ["O", 0.7627, 0.8452, 0.8286], ["O", 0.3828, 0.8982, 0.6193], ["O", 0.7458, 0.504, 0.8971], ["O", 0.5205, 0.7707, 0.5746], ["O", 0.504, 0.0546, 0.5193], ["Hf", 0.315, 0.9254, 0.7889], ["O", 0.7175, 0.211, 0.5119], ["O", 0.9425, 0.0004, 0.8366], ["Sc", 0.954, 0.4286, 0.82], ["O", 0.9784, 0.4626, 0.8896], ["O", 0.0144, 0.5564, 0.509], ["O", 0.3821, 0.4464, 0.6735], ["Sc", 0.2102, 0.9474, 0.6078], ["O", 0.7391, 0.7541, 0.5302], ["Hf", 0.0908, 0.6772, 0.5467], ["Hf", 0.7742, 0.7128, 0.7815], ["O", 0.8453, 0.5875, 0.8241], ["O", 0.148, 0.1271, 0.979], ["Sc", 0.6858, 0.4704, 0.8287], ["O", 0.1567, 0.0796, 0.5745], ["O", 0.4868, 0.521, 0.511], ["Hf", 0.9329, 0.6354, 0.8884], ["O", 0.4345, 0.5819, 0.7382], ["O", 0.5306, 0.3168, 0.5735], ["O", 0.8767, 0.3735, 0.4809], ["Hf", 0.3104, 0.415, 0.8077], ["O", 0.1446, 0.4596, 0.6776], ["O", 0.6838, 0.5556, 0.5942], ["O", 0.9409, 0.9699, 0.6183], ["O", 0.0046, 0.0353, 0.7101], ["O", 0.3751, 0.571, 0.8299], ["O", 0.2672, 0.9459, 0.8569], ["Sc", 0.5982, 0.9319, 0.8205], ["O", 0.1199, 0.2629, 0.7496], ["O", 0.7987, 0.0539, 0.8976], ["O", 0.7316, 0.2549, 0.8931], ["O", 0.9813, 0.6534, 0.9524], ["O", 0.0086, 0.2922, 0.9457], ["O", 0.5379, 0.944, 0.6819], ["Hf", 0.8397, 0.8604, 0.5879], ["O", 0.2858, 0.7349, 0.9005], ["O", 0.9729, 0.8136, 0.5382], ["O", 0.6379, 0.6318, 0.4762], ["O", 0.3301, 0.1887, 0.6765], ["Hf", 0.631, 0.1093, 0.913], ["O", 0.3342, 0.9994, 0.9396], ["O", 0.1179, 0.5749, 0.5977], ["Sc", 0.4111, 0.8634, 0.8981], ["O", 0.6243, 0.5361, 0.6756], ["O", 0.8709, 0.2586, 0.7014], ["O", 0.4406, 0.5481, 0.5877], ["Hf", 0.6362, 0.6383, 0.9076], ["O", 0.7765, 0.7195, 0.7139], ["Hf", 0.8343, 0.1665, 0.8424], ["Hf", 0.5656, 0.9198, 0.613], ["Hf", 0.5031, 0.2043, 0.8037], ["Hf", 0.4855, 0.681, 0.7908], ["O", 0.9095, 0.5081, 0.671], ["Hf", 0.5371, 0.4481, 0.7222], ["Sc", 0.4871, 0.3492, 0.9003], ["O", 0.8125, 0.4077, 0.9807], ["O", 0.3771, 0.7962, 0.7499], ["Sc", 0.2461, 0.3274, 0.6482], ["O", 0.9912, 0.4872, 0.7594], ["O", 0.5166, 0.7612, 0.942], ["O", 0.1724, 0.187, 0.8839], ["O", 0.3436, 0.3369, 0.4911], ["O", 0.337, 0.0205, 0.7324], ["O", 0.98, 0.2612, 0.855], ["O", 0.3736, 0.3572, 0.9792], ["Hf", 0.0119, 0.3664, 0.7103], ["O", 0.6153, 0.7994, 0.7682], ["O", 0.2661, 0.3453, 0.587], ["Sc", 0.3572, 0.7174, 0.5998], ["O", 0.3779, 0.8674, 0.4836], ["O", 0.6706, 0.1142, 0.8179], ["O", 0.2283, 0.6821, 0.5059], ["O", 0.7993, 0.342, 0.8119], ["O", 0.9057, 0.146, 0.7797], ["O", 0.93, 0.209, 0.5977], ["O", 0.7017, 0.9784, 0.5751], ["O", 0.1784, 0.7967, 0.7951], ["Sc", 0.3601, 0.878, 0.6896], ["Hf", 0.179, 0.1011, 0.7123], ["O", 0.6602, 0.039, 0.9712], ["O", 0.9455, 0.7793, 0.7733], ["Sc", 0.5573, 0.4449, 0.6247], ["O", 0.5437, 0.3632, 0.8381], ["O", 0.1394, 0.3835, 0.8284], ["O", 0.8675, 0.8794, 0.9718], ["O", 0.2011, 0.9585, 0.6713], ["O", 0.6072, 0.6465, 0.844], ["O", 0.0919, 0.2231, 0.6674], ["Hf", 0.2843, 0.5736, 0.703], ["Sc", 0.7001, 0.8795, 0.7033], ["O", 0.9122, 0.7119, 0.6212], ["Hf", 0.1289, 0.351, 0.8963], ["O", 0.4533, 0.0336, 0.8067], ["O", 0.7066, 0.817, 0.6368], ["O", 0.1148, 0.226, 0.4987], ["Hf", 0.9282, 0.1214, 0.6536], ["O", 0.6513, 0.614, 0.9812], ["O", 0.7853, 0.7368, 0.9039], ["O", 0.4823, 0.176, 0.8779]]}, "definitions": "The barrier for holes is the channel's valence edge less the insulator's, and that for electrons is the insulator's conduction edge less the channel's. By our own rule, the glass's valence edge passes over one filled level for every 20 anions, which in oxides usually puts it 0.2 to 0.7 eV under the highest, and with nitrogen can put it further. Its conduction edge passes over up to as many empty levels that are spread over fewer than ten atoms.", "run_times": ["r²SCAN and HSE06 on the channel's crystal in our DFT code (8 atoms): 44 s on 16 vCPUs (Intel Xeon).", "melt, quench and vibrations of the glass with PET-MAD, 6 runs (98 atoms): 1,134 to 1,281 s each on 4 vCPUs (Intel Xeon).", "r²SCAN relaxation of the glass in our DFT code, 6 runs (98 atoms): 154 to 332 s each on 16 vCPUs (AMD EPYC, Intel Xeon).", "levels of the glass in our DFT code, once with HSE06 and twice with dielectric-dependent PBE0, 6 runs (98 atoms): 350 to 711 s each on 16 vCPUs (AMD EPYC, Intel Xeon).", "melt and quench of the insulator on the channel with PET-MAD, 10 runs (230 atoms): 973 to 1,618 s each on 16 vCPUs (AMD EPYC).", "r²SCAN relaxation of the stack in our DFT code, 10 runs (230 atoms): 414 to 896 s each on 16 vCPUs (AMD EPYC, Intel Xeon)."]}